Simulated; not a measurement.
{"formula": "Ra3Yb4O9", "space_group": "R32", "property": "orbital make-up of the electronic states", "method": {"name": "r²SCAN, with Löwdin's projections of the states", "program": "our DFT code", "known_error": "In our tests on 61 crystals, our DFT code and VASP agreed within 0.05 eV on a centre and 1 point on a share nine times in ten, but another choice of orbitals often changes a share by 10 to 60% of itself, and typically moves a centre by 0.1 eV, or by 0.3 for an early metal's d and 0.7 for a metal's p."}, "notes": ["Our DFT code projects the states on free atoms' orbitals, made orthogonal by Löwdin's method, and our own script averages over energy, so counts and shares are approximate.", "A shell's centre is the mean energy of the middle 80% of its filled states, over all its element's atoms, and its marks are the means around their 10% and 90% points. Its count includes its share of the bonds, so a formally empty shell has one too.", "What a shell has below the lowest energy that is counted, as in the 2s bands of N, O and F, is left out, so its count can be short.", "Energies are from the valence-band top, and states are counted down to −12 eV. A shell may have gaps between its marks, so its centre is a mean and needn't be a level. Weight in a distant band can pull a mark far out, and the centre too.", "The shares of the highest filled and the lowest empty state are means over any states that are degenerate with them. Those within 0.3 eV can differ, since a flatter band nearby can outweigh that state.", "The rest of the states lies in shells that aren't named, such as most elements' outer s, or in no orbital, as between the atoms. Most metals' empty p shells aren't projected on, so their neighbours' counts and shares take in part of that weight.", "The empty d shell of Ra is projected on for the shares, and not for the counts.", "The d shells of Ra and Yb are wide enough to take in part of the neighbours' states, so their weight in the filled states can be too high.", "These states are calculated without spin–orbit coupling, which would split Yb 4f.", "The remaining notes are on the crystal's structure and ground state.", "Nearly all the compounds of Ra from which the hull is built are copies of like elements' compounds, so a missing competing phase is likelier than usual.", "r²SCAN binds trivalent Yb too weakly, by about 0.6 eV for each Yb atom beyond its usual error, and divalent YbCl₂ by 0.4, in our tests against measurement. It also puts Yb's filled 4f levels too high, which narrows the gap of a compound of divalent Yb or closes it.", "Beside the open 4f shell of trivalent Ce, Eu or Yb, the gap in r²SCAN usually opens at the 4f levels, and was 4 to 8 times too narrow in our tests on five oxides.", "r²SCAN can choose the wrong magnetic order, or give one to a crystal that really has none."], "caution": "The crystal's structure or ground state is in some doubt; see the notes after the results.", "structure": {"cell": {"a": 6.077, "c": 25.164}, "sites": [["Ra", "3a", 0, 0, 0], ["Ra", "6c", 0, 0, 0.4199], ["Yb", "6c", 0, 0, 0.1579], ["Yb", "6c", 0, 0, 0.2816], ["O", "9d", 0.4932, 0, 0], ["O", "18f", 0.0117, 0.5107, 0.4437]], "relaxed_in": "r²SCAN", "starting_structure": "a guess, made by putting other elements into another crystal's structure, with its cell estimated from like compounds, by learned potentials and a fit to DFT's volumes"}, "values": {"filled_shells": {"Yb 5d": {"electrons_per_atom": 1.4, "centre_eV": -3.02, "lower_mark_eV": -7.0, "upper_mark_eV": -1.8}, "Yb 4f": {"electrons_per_atom": 13.0, "centre_eV": -1.6, "lower_mark_eV": -2.8, "upper_mark_eV": -0.6}, "O 2p": {"electrons_per_atom": 5.1, "centre_eV": -2.35, "lower_mark_eV": -3.6, "upper_mark_eV": -1.0}}, "shares_within_0.3_eV_of_the_valence_band_top_percent": {"Yb 4f": 77, "O 2p": 20, "Yb 5d": 1, "the rest": 1}, "shares_within_0.3_eV_of_the_conduction_band_bottom_percent": {"Yb 4f": 92, "O 2p": 7, "Yb 5d": 1, "the rest": 1}, "shares_of_the_highest_filled_state_percent": {"Yb 4f": 62, "O 2p": 36, "Yb 5d": 1, "the rest": 1}, "shares_of_the_lowest_empty_state_percent": {"Yb 4f": 94, "O 2p": 4, "Yb 5d": 1}, "other_spins_edge_below_the_valence_band_top_eV": 0.53, "other_spins_edge_above_the_conduction_band_bottom_eV": 2.32, "top_and_bottom_have_opposite_spins": false}, "ground_state": {"method": "r²SCAN", "program": "our DFT code", "energy_above_hull_meV_per_atom": 0, "magnetic_order": "ferromagnetic", "kind_of_order_is_decided_in_this_method": false}, "notes_on_the_results": {"notes": ["The remaining notes are on the crystal's structure and ground state.", "The crystal's structure is within 0.1 Å of space group R-3m.", "The magnetic order is undecided, since the lowest states are too close to rank with confidence.", "A distortion to a lower symmetry shifts atoms by up to 0.03 Å, which is averaged out in the structure that is given."]}, "run_times": {"this_property": ["Our DFT code, r²SCAN single point with density of states, 2 runs (16 atoms, 6×6×6 k-mesh, 11×11×11 k-mesh for the density of states, spin-polarised): 19 to 27 min each on 16 vCPUs (Intel Xeon).", "Of these, the runs added for the analysis of the shells (methods run: r²SCAN) used 7.2 vCPU-hours.", "Of these, the runs added for the analysis of the band edges (methods run: r²SCAN) used 5.0 vCPU-hours.", "A calculation may also rest on runs that weren't added for it."]}}